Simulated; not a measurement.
{"formula": "Cu0.9Ag0.1GaTe2", "space_group": "I-42d", "property": "random alloy", "of": {"alloy": "Cu1-xAgxGaTe2", "x": 0.1}, "method": {"name": "r²SCAN+rVV10 on a special quasirandom cell of 80 atoms, at 0 K and without the entropy of mixing; the gap is HSE06's without spin–orbit coupling, self-consistent on one k-point, plus what a dense mesh adds in the end members, and with degenerate band edges averaged", "program": "The DFT code, and icet 4.0 for the arrangement", "known_error": "In our tests on 14 alloys of tetrahedral semiconductors, the gap (with spin–orbit coupling, where that was calculated) was on average 0.2 eV narrower than the measured one (mostly at low temperature); and six alloys' interaction parameters lay on average 0.03 eV from those fitted to phase diagrams, usually above."}, "notes": ["The gap with spin–orbit coupling is HSE06's, less the 0.18 eV that the coupling takes from the end members' gaps in r²SCAN+rVV10, in proportion.", "In our tests two codes' mixing energies differed by up to 1.3 meV per atom, which here would be 0.06 eV in the interaction parameter.", "The cell holds only 2 Ag atoms, so it is a rough stand-in for a random alloy, above all for the bowing.", "The distances are means over each shared site's 4 nearest atoms.", "The formation energy is relative to fcc Ag, fcc Cu, α-Ga and trigonal Te.", "Coordinates of k are in the reciprocal axes of the conventional cell."], "structure": {"cell": {"a": 6.027, "c": 11.988}, "sites": [[{"Cu": 0.9, "Ag": 0.1}, "4a", 0, 0, 0], ["Ga", "4b", 0, 0, 0.5], ["Te", "8d", 0.2412, 0.25, 0.125]], "relaxed_in": "r²SCAN+rVV10", "starting_structure": "one between the relaxed CuGaTe2 and AgGaTe2, both begun in the structure of CuGaTe2, which is a calculated one from the Materials Project"}, "values": {"band_gap_eV": 1.36, "band_gap_with_spin_orbit_eV": 1.18, "gap_type": "direct", "valence_top_at": "Γ", "conduction_bottom_at": "Γ", "gaps_to_the_conduction_edge_at_other_points_eV": {"zone-boundary point k = (0.5, 0.5, 0)": 1.54, "zone-boundary point k = (0, 0, 1)": 1.75}, "bowing_at_this_x_eV": 0.27, "end_members_gaps_in_this_structure_eV": {"CuGaTe2": 1.39, "AgGaTe2": 1.25}, "mixing_energy_meV_per_atom": 2.6, "interaction_parameter_eV_per_shared_site": 0.114, "formation_energy_eV_per_atom": -0.315, "density_g_per_cm3": 5.99, "volume_Å3_per_atom": 27.21, "volume_above_vegards_law_percent": 0.0, "mean_nearest_neighbour_distances_Å": {"Cu–Te": 2.56, "Ag–Te": 2.72}}, "ground_state": {"method": "r²SCAN+rVV10", "program": "dft", "energy_above_hull_meV_per_atom": 3}, "notes_on_the_results": {"notes": ["The structure is the supercell's average, in CuGaTe2's symmetry, and the atoms lie up to 0.17 Å from its sites. A learned potential took the relaxation's first steps, and DFT finished it."]}, "run_times": {"this_property": ["r²SCAN+rVV10 single point, 4 runs (8 atoms): from 6 s (75 k-points) to 12 s (75 k-points, spin-polarised) on 4 vCPUs (AMD EPYC), summing to 37 s.", "r²SCAN+rVV10 relaxation (8 atoms, 5×5×5 k-mesh, 5 steps): 11 s on 4 vCPUs (AMD EPYC).", "r²SCAN+rVV10 single point with band energies, 2 runs (8 atoms, 147 k-points): 7 s (bands at 3 k-points) and 17 s (bands at 70 k-points) on 4 vCPUs (AMD EPYC).", "r²SCAN+rVV10+SOC single point with band energies, 2 runs (8 atoms, 75 k-points): 14 s (bands at 8 k-points) and 35 s (with a search for the band edges over many further k-points) on 16 vCPUs (Intel Xeon).", "The learned potential PET-MAD, first guess at the structure, which DFT may not use (8 atoms): 17 s on 4 vCPUs (AMD EPYC).", "r²SCAN+rVV10 single point, 7 runs (8 atoms): from 11 s (36 k-points, spin-polarised) to 20 s (80 k-points) on 4 vCPUs (AMD EPYC), summing to 1.7 min.", "r²SCAN+rVV10 relaxation, 2 runs (8 atoms): 12 s (36 k-points, 4 steps) and 15 s (75 k-points, 5 steps) on 4 vCPUs (AMD EPYC).", "r²SCAN+rVV10 relaxation (80 atoms, 2×2×2 k-mesh, 4 steps): 2.1 min on 16 vCPUs (AMD EPYC).", "r²SCAN+rVV10 single point with band energies, 4 runs (8 atoms): from 8 s (10 k-points, bands at 3 k-points) to 22 s (5×5×5 k-mesh, bands at 61 k-points) on 4 vCPUs (AMD EPYC), summing to 48 s.", "r²SCAN+rVV10 single point with band energies (80 atoms, 1 k-point, bands at 3 k-points): 29 s on 16 vCPUs (AMD EPYC).", "The learned potential PET-MAD, relaxations of the shaken end members, with the choice of their supercell (80 atoms): 2.0 min on 4 vCPUs (AMD EPYC).", "HSE06 single point with band energies, 4 runs (8 atoms, bands at 3 k-points): from 20 s (10 k-points) to 26 s (75 k-points) on 16 vCPUs (AMD EPYC), summing to 90 s.", "icet and the learned potential PET-MAD, search for a special quasirandom structure, and its relaxation to start DFT from (80 atoms): 55 s on 4 vCPUs (AMD EPYC).", "r²SCAN+rVV10+SOC single point with band energies, 2 runs (8 atoms, 10 k-points, bands at 3 k-points): 20 to 21 s each on 4 vCPUs (AMD EPYC).", "HSE06 single point with unfolded bands (80 atoms, 1 k-point, bands at 3 k-points): 36 min on 32 vCPUs (AMD EPYC).", "Together these used 21 vCPU-hours.", "Of these, the runs added for a random alloy's supercell (methods run: r²SCAN+rVV10, a learned potential, HSE06, r²SCAN+rVV10+SOC) used 21 vCPU-hours.", "A calculation may also rest on runs that weren't added for it.", "Its runs, timed or not, include those on its pure end members."]}}